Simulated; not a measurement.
{"formula": "HgGaPaBr6", "space_group": "P-31c", "property": "relaxed structure and formation energy", "method": {"name": "r²SCAN+rVV10", "program": "dft", "known_error": "On compounds of Pa to Cm in our tests, with or without rVV10, it missed over 50 measured formation enthalpies by 0.07 to 0.08 eV per atom and 147 volumes by 2.2% on average. Its competing phases and elements may have used any of our builds. Put on one zero, their energies agreed within 0.13 meV per atom in nine of ten, but about one magnetic run in fifty ended in another state."}, "notes": ["The values with spin–orbit coupling rest on a further run, with no atom moved. All the others leave it out. With Pa to Cm we haven't tested the coupling's effect on the formation energy against measurement, and it can differ much between functionals and between programs.", "The hull is built from a list of measured and predicted phases of these elements, in the same method. Most of those were relaxed by a learned potential and then loosely by DFT, which in a few left the potential's cell as it was.", "In our tests the cohesive energies of Th to Cm missed by up to 1 eV per atom.", "Our list of phases has no other structure of this formula, so none was compared.", "Few compounds of Pa have been made, so a missing competing phase is likelier than usual.", "Protactinium has no stable isotope, so this crystal is radioactive.", "Where empty 5f levels set the gap, that in r²SCAN+rVV10 can be far narrower than a hybrid functional's, and we haven't tested it against measurement.", "With spin–orbit coupling a gap in r²SCAN+rVV10 is usually too narrow, so it needn't be nearer the real one than the gap without."], "caution": "Some of these results are doubtful; see the notes after them.", "values": {"formation_energy_eV_per_atom": -1.103, "energy_above_hull_meV_per_atom": 114, "cohesive_energy_eV_per_atom": 3.27, "band_gap_eV": 0.82, "gap_is_direct": true, "least_direct_gap_eV": 0.82, "density_g_per_cm3": 4.78, "volume_Å3_per_atom": 37.85, "magnetic_order": "none", "formation_energy_with_spin_orbit_eV_per_atom": -1.102, "band_gap_with_spin_orbit_eV": 0.68, "least_direct_gap_with_spin_orbit_eV": 0.7, "dimensions_of_bonding": 3, "is_polar": false, "nearest_neighbours_Å": {"Pa–Br": 2.72, "Ga–Br": 3.03, "Hg–Br": 3.4}, "neighbours": {"Hg": "6 Br at 3.40 Å [HgBr₆ octahedron, angles 85 to 95°]", "Ga": "6 Br at 3.03 Å [GaBr₆ octahedron, angles 74 to 96°]", "Pa": "6 Br at 2.72 Å [PaBr₆ octahedron, angles 85 to 96°]", "Br": "1 Pa at 2.72 Å, 1 Ga at 3.03 Å and 1 Hg at 3.40 Å"}, "lowest_mixture_of_other_formulas": [{"formula": "PaBr4", "space_group": "I4_1/a", "share_of_atoms": 0.556, "formation_energy_eV_per_atom": -1.688, "structure_is_by_analogy": true}, {"formula": "GaBr2", "space_group": "C2/m", "share_of_atoms": 0.333, "formation_energy_eV_per_atom": -0.838, "structure_is_from": "Alexandria"}, {"formula": "Hg", "share_of_atoms": 0.111}], "energy_above_that_mixture_meV_per_atom": 114}, "structure": {"cell": {"a": 7.679, "c": 13.34}, "sites": [["Hg", "2b", 0, 0, 0], ["Ga", "2c", "1/3", "2/3", 0.25], ["Pa", "2d", "2/3", "1/3", 0.25], ["Br", "12i", 0.0306, 0.3927, 0.6323]], "relaxed_in": "r²SCAN+rVV10", "before_relaxation": {"source": "a calculated one from the Alexandria database", "space_group": "P-31c", "cell": {"a": 7.716, "c": 16.911}, "sites": [["Hg", "2b", 0, 0, 0], ["Ga", "2c", "1/3", "2/3", 0.25], ["Pa", "2d", "2/3", "1/3", 0.25], ["Br", "12i", 0.0354, 0.3854, 0.6576]]}}, "notes_on_the_results": {"notes": ["DFT reaches this structure both by itself and after a learned potential has taken the relaxation's first steps. No distortion of lower symmetry was looked for, except any that an order of spins or orbitals brings, so the crystal may be unstable against one.", "The crystal's relaxation moved far from the starting structure.", "Through its 6 Br, Hg shares corners with 6 Ga and 6 Pa. Through its 6 Br, Ga shares edges with 3 Pa, and corners with 6 Hg. Through its 6 Br, Pa shares edges with 3 Ga, and corners with 6 Hg.", "The crystal's strongest bonds, judged by their lengths, formed layers before its relaxation, and now form a three-dimensional network. A bond that joins them, Hg–Br, has shortened from 3.90 to 3.40 Å.", "The formation energy is relative to solid Hg, α-Ga, tetragonal Pa and solid Br₂.", "The PaBr₄ in the mixture lies 4 meV per atom below a measured form, which is in space group I4_1/amd (COD 1527192).", "No moments survive from a start with parallel spins.", "The band gap is direct, at Γ. The conduction bands are as low at M, to within 0.01 eV.", "Spin–orbit coupling changes the gap by at most a third, and on average narrows the direct gaps by under a third of the least one, so the bands are taken not to be inverted by it."]}, "run_times": {"relaxation_and_ground_state": ["The learned potential PET-MAD, first guess at the structure, which DFT may not use (18 atoms): 12 s on 4 vCPUs (AMD EPYC).", "r²SCAN+rVV10 single point, 3 runs (18 atoms): from 12 s (32 k-points) to 45 s (18 k-points, spin-polarised) on 4 vCPUs, summing to 96 s.", "r²SCAN+rVV10 single point, 2 runs (18 atoms, 96 k-points): 8 to 13 s each on 16 vCPUs (AMD EPYC).", "r²SCAN+rVV10 relaxation, 5 runs (18 atoms): from 7 s (48 k-points, 2 steps) to 27 s (12 k-points, 8 steps) on 16 vCPUs, summing to 78 s.", "r²SCAN+rVV10 single point with band energies, 2 runs (18 atoms, 48 k-points): 9 s (bands at 39 k-points) and 13 s (bands at 22 k-points) on 16 vCPUs.", "r²SCAN+rVV10+SOC single point with band energies, 2 runs (18 atoms, 32 k-points): 29 s (bands at 8 k-points) and 30 s (with a search for the band edges over many further k-points) on 16 vCPUs (Intel Xeon).", "Together these used 55 vCPU-minutes."]}}